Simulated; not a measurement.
{"material": "amorphous Ge₃₉Te₆₁", "family": "chalcogenide glasses", "design": {"Ge": 39, "As": 0, "Sb": 0, "Si": 0, "Ga": 0, "chalcogens": {"Te": 100}}, "nominal_atomic_percent": {"Ge": 39, "Te": 61.0}, "method": "A learned potential (a NEP fitted to r²SCAN-D3) cooled 16 melts of about 400 atoms from 1400 K at 0.5 K/ps in LAMMPS. The melts were cooled under 0.1 GPa, which was then released. The densities and neighbours are the potential's, at 300 K, over the 13 that stayed amorphous. The mean coordination counts an atom's neighbours, which lie within 1.18 times the sum of the covalent radii. The neighbours are counted in the same way. The rest are means over small cells, which the potential quenched faster. r²SCAN-D3 in the DFT code relaxed the atoms without spin, in a cell whose volume the potential had set, and HSE06 was run on the result. A gap lies between a cell's highest filled and lowest empty levels at Γ. The gap without tail states leaves about four orbitals per hundred atoms out of each band. The formation energy is from the elements' crystals, with no correction. The quench is many orders of magnitude faster than any real melt's, and the glass has no hydrogen or pores, so a deposited film may be denser or lighter. This composition may crystallise or unmix when it is really melted. In tests r²SCAN-D3 lowered the potential's resting cells by 20 to 75 meV/atom, so the potential's structures are approximate.", "check_against_measurements": {"summary": "This method's density was compared with 44 bulk chalcogenide glasses. It was 5% low on average and 12% low at worst, and a change between any two was off by 4.4% (root mean square). Between like glasses of one series it did no better than keeping the volume of an atom constant. The error follows the composition, for a reason that is unchecked. Ge–As–Se glasses with at most 25% Ge and at least 60% Se were 6 to 10% too light and GeS₂ 12%, while selenides with 33 to 40% Ge were within 2%, glasses with Ga within about 3%, and tellurides 0 to 5% too light. The number density is the same quantity over the known mean mass, so it has the same errors. No deposited film was compared, and nor was any gap, formation energy or coordination number.", "properties": {"density": {"bar": "met", "least_change_taken_as_resolved": "13%"}, "number density": {"bar": "met", "least_change_taken_as_resolved": "13%"}}}, "density_g_per_cm3": {"mean": 5.421, "standard_error": 0.016}, "atoms_per_nm3": {"mean": 30.752, "standard_error": 0.089}, "mean_coordination": {"mean": 2.923, "standard_error": 0.009}, "formation_energy_ev_per_atom": {"mean": 0.046, "standard_error": 0.002}, "r2scan_gap_ev": {"mean": 0.369, "standard_error": 0.052}, "r2scan_gap_without_tail_states_ev": {"mean": 0.898, "standard_error": 0.015}, "hse06_gap_ev": {"mean": 0.558, "standard_error": 0.073}, "hse06_gap_without_tail_states_ev": {"mean": 1.184, "standard_error": 0.021}, "each_glass_density_g_per_cm3": [5.442, 5.41, 5.357, 5.516, 5.406, 5.494, 5.435, 5.386, 5.404, 5.389, 5.329, 5.508, 5.397], "neighbours": {"Ge": {"Ge": {"number": 0.333, "distance_angstrom": 2.564}, "Te": {"number": 3.406, "distance_angstrom": 2.732}}, "Te": {"Ge": {"number": 2.177, "distance_angstrom": 2.732}, "Te": {"number": 0.223, "distance_angstrom": 2.9}}}, "small_cells": {"asked": 6, "relaxed": 6, "with_hse06": 6, "whose_relaxation_ended_early": 0, "with_crystalline_order": 0}, "run_times": ["a learned potential's quench at 0.5 K/ps in LAMMPS, 4 melts to a run, 4 runs (400 atoms): 4,100 to 7,292 s each on 4 vCPUs (AMD EPYC, Intel Xeon).", "a learned potential's quench of 6 small cells in LAMMPS (80 atoms): 194 s on 4 vCPUs (AMD EPYC).", "r²SCAN-D3 relaxation, 6 runs (79 to 80 atoms): 192 to 386 s each on 16 vCPUs (AMD EPYC).", "r²SCAN-D3 single point, 6 runs (79 to 80 atoms): 9 to 18 s each on 16 vCPUs (AMD EPYC, Intel Xeon).", "HSE06 single point, 6 runs (79 to 80 atoms): 26 to 116 s each on 16 vCPUs (AMD EPYC)."]}